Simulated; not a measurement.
{"formula": "Ba2ZnGe", "space_group": "P2_1/m", "property": "Bader charges", "method": {"name": "r²SCAN, with Bader's analysis of the density", "program": "our DFT code", "known_error": "In our tests on over 100 crystals, our DFT code's and VASP's mean charges of an element differed by 0.01 e in the median, and by about 0.3 e at most, in perchlorates, where our DFT code's match a calculation with all the electrons."}, "notes": ["A Bader charge is not an oxidation state: in a salt it's usually smaller, and in an alloy it also counts how the atoms share the space.", "Our own script averages the atoms' charges, and gives any maximum of the density on a bond between two like atoms of a non-metal or metalloid to those atoms.", "Electrons between the atoms, as in an electride, count as an atom's unless the density has a maximum there."], "structure": {"cell": {"a": 6.984, "b": 4.553, "c": 9.301, "beta": 109.77}, "sites": [["Ba", "2e", 0.2131, 0.25, 0.4241], ["Ba", "2e", 0.2262, 0.25, 0.9338], ["Zn", "2e", 0.6021, 0.25, 0.7732], ["Ge", "2e", 0.6272, 0.25, 0.2847]], "relaxed_in": "r²SCAN", "starting_structure": "a calculated one from the Alexandria database"}, "values": {"mean_charges_e": {"Ba": 1.14, "Zn": -0.68, "Ge": -1.59}, "mean_basin_volumes_Å3": {"Ba": 33.3, "Zn": 32.1, "Ge": 40.6}}, "ground_state": {"method": "r²SCAN", "program": "our DFT code", "energy_above_hull_meV_per_atom": 72, "magnetic_order": "none"}, "run_times": {"this_property": ["Our DFT code, r²SCAN single point with Bader charges (8 atoms, 324 k-points): 11 s on 16 vCPUs (AMD EPYC)."]}}